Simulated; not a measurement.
{"formula": "LiInS2", "space_group": "Pna2_1", "property": "relaxed structure and ground state", "method": {"name": "BLYP", "program": "dft", "in_general": "The crystal is relaxed with density functional theory in a plane-wave PAW code, using BLYP, a GGA functional, with spin. DFT starts from a learned potential's guess (PET-MAD or PET-OMat) where that lies near the starting structure, and from the starting structure too where the guess goes far. A few collinear magnetic orders are tried wherever a moment survives, and the relaxation keeps the starting symmetry unless such an order lowers it. All this is at 0 K, for perfectly ordered crystals, without zero-point energy, spin–orbit coupling, a Hubbard U or long-range dispersion forces."}, "values": {"volume_Å3_per_atom": 24.57, "density_g_per_cm3": 3.14, "formation_energy_eV_per_atom": -1.037, "band_gap_eV": 1.98, "least_direct_gap_eV": 1.98, "magnetic_order": "none"}, "structure": {"cell": {"a": 7.099, "b": 8.269, "c": 6.698}, "sites": [["Li", "4a", 0.086, 0.1246, 0], ["In", "4a", 0.0812, 0.6255, 0.0013], ["S", "4a", 0.0813, 0.6282, 0.3804], ["S", "4a", 0.0831, 0.1225, 0.3743]], "relaxed_in": "BLYP", "starting_structure": "a measured one from the Crystallography Open Database", "before_relaxation": {"space_group": "Pna2_1", "cell": {"a": 6.887, "b": 8.05, "c": 6.474}, "sites": [["Li", "4a", 0.0912, 0.1121, 0], ["In", "4a", 0.0805, 0.6256, 0.0119], ["S", "4a", 0.0802, 0.6296, 0.3923], ["S", "4a", 0.0842, 0.1263, 0.3862]]}}, "measured": ["Measured at an unlisted temperature: a = 6.887 Å, b = 8.050 Å and c = 6.474 Å (Doklady Akademii Nauk SSSR 280, 398, 1985; COD 1508502). The relaxed volume is 9.6% larger. In the measured cell, the relaxed fractional coordinates put every atom within 0.12 Å of its measured place."], "notes_on_the_results": {"notes": ["Relaxed LiInS₂: space group Pna2_1, 16 atoms in the primitive cell, 24.57 Å³ per atom, 3.14 g/cm³", "Neighbours: Li has 4 S at 2.49 to 2.52 Å [LiS₄ tetrahedron]. In has 4 S (3 at 2.53 and 1 at 2.54 Å) [InS₄ tetrahedron]. S1 has 2 Li at 2.49 and 2.50 Å and 2 In at 2.53 and 2.54 Å. S2 has 2 Li at 2.51 and 2.52 Å and 2 In at 2.53 Å.", "Formation energy: −1.037 eV per atom, from bcc Li (space group Im-3m), tetragonal In (space group I4/mmm) and orthorhombic S₈ (space group Fddd).", "Magnetism: no moments survive from a start with parallel spins.", "Band gap (BLYP): 1.98 eV, direct, at Γ."]}, "run_times": {"this_calculation": ["BLYP single point, 2 runs (16 atoms): 14 s (96 k-points) and 32 s (36 k-points, spin-polarised) on 4 vCPUs.", "BLYP relaxation (16 atoms, 36 k-points, 6 steps): 14 s on 4 vCPUs (AMD EPYC).", "BLYP single point with band energies (16 atoms, 36 k-points, bands at 72 k-points): 7 s on 16 vCPUs (AMD EPYC).", "BLYP single point with band energies (16 atoms, 36 k-points, bands at 5 k-points): 7 s on 4 vCPUs (AMD EPYC).", "Together these used 6.3 vCPU-minutes."]}}